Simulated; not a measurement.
{"formula": "SrCu2SiS4", "space_group": "I-42m", "property": "refractive index and optical absorption", "method": {"name": "r²SCAN by independent particles, moved to HSE06's gap, without excitons, local fields, phonons or spin–orbit coupling", "program": "dft", "known_error": "In our tests on 54 crystals with direct gaps over 1.2 eV, it missed the refractive index measured below the gap by 3% on average, while Abbe numbers were about a quarter too high, and absorption near the edge was often only half the measured."}, "notes": ["The onsets share the error of HSE06's gap. In our tests on 80 compounds of Cu or Ag, HSE06 missed the measured gap by 0.35 eV on average, and was usually too narrow.", "Coordinates of k are in the reciprocal axes of the conventional cell.", "The remaining notes are on the crystal's structure and ground state.", "r²SCAN puts Cu's and Ag's filled d levels too high, so such a compound's gap is typically 0.6 to 1.1 eV too narrow, and can close."], "values": {"refractive_index_at_long_wavelengths": 2.43, "electronic_permittivity": 5.93, "refractive_index_at_589_nm": 2.57, "refractive_index_at_589_nm_by_polarisation": {"across c": 2.64, "along c": 2.44}, "birefringence_at_long_wavelengths": 0.166, "birefringence_at_589_nm": 0.204, "abbe_number": null, "onset_of_direct_absorption_at_1_per_μm_eV": 3.23, "onset_above_band_gap_eV": 0.69, "onset_of_direct_absorption_at_10_per_μm_eV": 3.67, "direct_absorption_at_589_nm_per_μm": 0, "efficiency_of_an_ideal_solar_cell_0.5_μm_thick_by_direct_absorption_percent": 2.5}, "structure": {"cell": {"a": 6.21, "c": 8.189}, "sites": [["Sr", "2a", 0, 0, 0], ["Cu", "4d", 0, 0.5, 0.25], ["Si", "2b", 0, 0, 0.5], ["S", "8i", 0.1953, 0.1953, 0.3467]], "relaxed_in": "r²SCAN", "starting_structure": "a calculated one from the Alexandria database"}, "ground_state": {"method": "r²SCAN", "program": "dft", "energy_above_hull_meV_per_atom": 31, "magnetic_order": "none"}, "notes_on_the_results": {"notes": ["Every transition is moved up by 0.82 eV, which makes the least direct gap 2.54 eV, as in HSE06. That is also its band gap.", "The transition across r²SCAN's least direct gap, at the zone-boundary point k = (0, 0, 1), is forbidden or nearly so: its Kane energy 2|p|²/m is under 0.01 eV. The first transition at that point whose mean Kane energy is 1 eV or more lies 1.20 eV higher.", "Direct absorption that is under 1 per μm, but can still matter in a thick piece, begins at the least direct gap of 2.54 eV.", "The polarisations' onsets lie close together: their spread, from where one reaches 1 per μm to where all do, is 0.06 eV.", "Up to 10 eV, the mean ε₂, smoothed, has peaks of 6.5 at 5.1 eV and 8.4 at 8.5 eV.", "The mean index rises by 0.1231 from 656 to 486 nm, for an Abbe number of 12.8, which doesn't count, since the crystal absorbs at or near those wavelengths.", "Sunlight (AM1.5G) offers 5.7 mA/cm² above the band gap of 2.54 eV, of which a film 500 nm thick on a mirror, with no reflection at its front, absorbs 1.2. With only the radiative loss of a perfect absorber with that gap, a film's efficiency would be 2.5%."]}, "run_times": {"this_property": ["HSE06 single point with band energies (8 atoms, 75 k-points, bands at 5 k-points): 25 s on 16 vCPUs (AMD EPYC).", "r²SCAN single point with independent-particle optics, 2 runs (8 atoms, 5×5×5 k-mesh): 12 s (1 k-point for the optics, 19 empty bands) and 93 s (37 empty bands) on 4 vCPUs (AMD EPYC).", "Together these used 14 vCPU-minutes."]}}